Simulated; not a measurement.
{"material": "amorphous SiTiO₄ on monolayer WS₂", "family": "amorphous insulators on monolayer channels", "design": {"channel": "WS2", "host": "Si", "guest": "Ti", "share": 0.5, "nitrogen": 0}, "what": "one cell of amorphous SiTiO₄", "formula": "Ti18O72Si18", "method": "Quenched from the melt with the learned potential PET-MAD, which also gave the vibrations, and relaxed with its cell in r²SCAN (our DFT code). The gap with vibrations is from one snapshot, so its difference from the gap at rest is noisy. A gap is at Γ. It passes over one filled level for every 20 anions, and up to as many empty ones that are spread over fewer than ten atoms. The optical permittivity is from r²SCAN in VASP.", "check_against_measurements": {"summary": "This method failed its check, against 20 barriers for holes by photoemission on MoS₂ and WS₂ of one or more layers. A change of insulator was 1.31 eV off (root mean square), where 0.5 was allowed and predicting no change gives 1.28. The values were 1.0 eV off, and the worst, one each of TiO₂ and ZnO, 2.5 eV. Three changes of channel on silica were 0.95 eV off, against 0.57. Six conduction edges by internal photoemission were from 0.4 eV too low to 1.4 eV too high. These figures are from before hydrogen was tethered to the anions in the melt. The channel's gap, which the barrier for electrons subtracts, is unchecked, as are the density, the permittivity and the bonds.", "properties": {}}, "caveats": ["By our own rule, a cell is partly crystallised if its cations' strongest Bragg peak is over half a perfect crystal's. Glassy ones have 0.15 to 0.4 of it, and some lie between.", "The hybrid's gaps of these glasses can miss those of real films by about 2 eV either way. Silica's is 9.9 eV against a measured 8.9 (Afanas'ev and Stesmans, 2000)."], "quench_ps": 13.8, "partly_crystallised": false, "density_g_cm3": 2.407, "optical_permittivity_zz": 2.883, "gap_ev": {"r2scan": 3.877, "hse06": 5.053, "dielectric_dependent_pbe0": 6.827, "dielectric_dependent_pbe0_with_vibrations": 6.41}, "cations": {"Si": {"anions_around": 4.0, "median_bond_angstrom": 1.619}, "Ti": {"anions_around": 4.556, "median_bond_angstrom": 1.829}}, "largest_force_left_ev_angstrom": 0.017, "structure_from_learned_potential": {"lattice_angstrom": [[12.063, 0.0, 0.0], [0.0, 12.063, 0.0], [0.0, 0.0, 12.063]], "sites_fractional": [["Ti", 0.3511, 0.0487, 0.5432], ["O", 0.7005, 0.0807, 0.9366], ["O", 0.2456, 0.2174, 0.0082], ["Ti", 0.9937, 0.8678, 0.3021], ["Si", 0.3367, 0.9034, 0.996], ["Ti", 0.5857, 0.4234, 0.6588], ["O", 0.9096, 0.2666, 0.29], ["Ti", 0.9974, 0.7234, 0.0457], ["Si", 0.2273, 0.5751, 0.0819], ["O", 0.6618, 0.9702, 0.5476], ["Si", 0.7873, 0.5638, 0.1246], ["O", 0.974, 0.7231, 0.8936], ["O", 0.3428, 0.8949, 0.507], ["Si", 0.9797, 0.4111, 0.8175], ["Si", 0.8055, 0.0619, 0.0159], ["Si", 0.653, 0.0143, 0.8294], ["Ti", 0.0545, 0.6622, 0.7864], ["O", 0.6779, 0.2724, 0.1951], ["Si", 0.4531, 0.6912, 0.0373], ["O", 0.7123, 0.3711, 0.5936], ["O", 0.5971, 0.7228, 0.6803], ["O", 0.7498, 0.7068, 0.8095], ["O", 0.6991, 0.0159, 0.3116], ["Ti", 0.0178, 0.1463, 0.1881], ["O", 0.0752, 0.2703, 0.4778], ["O", 0.9248, 0.0281, 0.2557], ["Si", 0.3664, 0.1647, 0.9823], ["O", 0.0632, 0.5179, 0.8148], ["O", 0.5237, 0.8481, 0.3858], ["O", 0.6498, 0.3475, 0.9749], ["O", 0.8397, 0.4393, 0.1334], ["O", 0.7532, 0.9841, 0.7455], ["O", 0.8512, 0.1723, 0.082], ["O", 0.843, 0.8459, 0.2785], ["Ti", 0.8221, 0.2957, 0.1694], ["O", 0.1057, 0.9697, 0.8724], ["O", 0.5256, 0.5553, 0.3494], ["O", 0.528, 0.4462, 0.1598], ["O", 0.0369, 0.2852, 0.1181], ["Si", 0.7327, 0.7016, 0.6733], ["O", 0.5134, 0.6608, 0.1529], ["O", 0.8777, 0.9968, 0.5709], ["O", 0.3406, 0.6189, 0.0261], ["O", 0.9377, 0.3932, 0.6904], ["Ti", 0.2055, 0.8287, 0.2228], ["O", 0.2353, 0.6033, 0.2146], ["O", 0.063, 0.7541, 0.2316], ["O", 0.1183, 0.1676, 0.2967], ["O", 0.7747, 0.5892, 0.615], ["Si", 0.7675, 0.9393, 0.6207], ["O", 0.7698, 0.973, 0.1096], ["O", 0.8849, 0.6533, 0.1168], ["Si", 0.0, 0.957, 0.5418], ["O", 0.2383, 0.878, 0.0853], ["O", 0.5963, 0.8965, 0.8627], ["Ti", 0.999, 0.3563, 0.3831], ["O", 0.0707, 0.9004, 0.6402], ["O", 0.1517, 0.6637, 0.4642], ["O", 0.0036, 0.8446, 0.4599], ["O", 0.4362, 0.8241, 0.0398], ["O", 0.7, 0.5767, 0.2258], ["O", 0.0529, 0.3192, 0.8817], ["Si", 0.8002, 0.9678, 0.2403], ["O", 0.0044, 0.8721, 0.0552], ["O", 0.0552, 0.0567, 0.4777], ["O", 0.1711, 0.7431, 0.7179], ["O", 0.5204, 0.3089, 0.7232], ["O", 0.1276, 0.6501, 0.032], ["Ti", 0.7184, 0.4637, 0.9063], ["Ti", 0.201, 0.5628, 0.3586], ["Ti", 0.1351, 0.3173, 0.0115], ["Ti", 0.5697, 0.317, 0.0977], ["O", 0.3919, 0.1925, 0.8541], ["O", 0.4121, 0.6875, 0.4815], ["Si", 0.1305, 0.1556, 0.4307], ["Ti", 0.0916, 0.7477, 0.5743], ["O", 0.9017, 0.438, 0.4593], ["Si", 0.0291, 0.9821, 0.98], ["O", 0.8641, 0.4348, 0.8833], ["Si", 0.5659, 0.56, 0.223], ["O", 0.3712, 0.0327, 0.004], ["O", 0.5687, 0.0975, 0.7715], ["O", 0.0737, 0.0701, 0.0732], ["Si", 0.4716, 0.1857, 0.7472], ["O", 0.2014, 0.4477, 0.051], ["O", 0.4109, 0.15, 0.6362], ["Si", 0.3999, 0.8083, 0.423], ["O", 0.4975, 0.4971, 0.5592], ["O", 0.7158, 0.5702, 0.0104], ["O", 0.9922, 0.6657, 0.6461], ["O", 0.2548, 0.1343, 0.467], ["O", 0.3216, 0.7966, 0.3126], ["O", 0.475, 0.0627, 0.4442], ["O", 0.3243, 0.5025, 0.4177], ["Ti", 0.8372, 0.4526, 0.5934], ["O", 0.6407, 0.4933, 0.7818], ["O", 0.1323, 0.9387, 0.2858], ["O", 0.0985, 0.4575, 0.3346], ["Ti", 0.1982, 0.9084, 0.7653], ["Ti", 0.5904, 0.9792, 0.4156], ["Si", 0.4423, 0.5599, 0.4546], ["O", 0.3036, 0.8695, 0.871], ["O", 0.458, 0.224, 0.0622], ["O", 0.7917, 0.8067, 0.6151], ["O", 0.9073, 0.0227, 0.9393], ["O", 0.2666, 0.9987, 0.6797], ["O", 0.5243, 0.6661, 0.9261], ["Ti", 0.605, 0.7496, 0.8308]]}, "structure_after_r2scan": {"lattice_angstrom": [[12.318, -0.07, -0.024], [-0.07, 12.121, 0.033], [-0.024, 0.033, 11.642]], "sites_fractional": [["Ti", 0.3502, 0.0519, 0.5454], ["O", 0.7039, 0.0921, 0.9258], ["O", 0.2533, 0.2253, 0.0025], ["Ti", 0.9909, 0.8663, 0.2874], ["Si", 0.3353, 0.9058, 0.9974], ["Ti", 0.589, 0.416, 0.6501], ["O", 0.9168, 0.2645, 0.2905], ["Ti", 0.9937, 0.7294, 0.0474], ["Si", 0.2202, 0.5879, 0.0613], ["O", 0.6648, 0.9475, 0.5435], ["Si", 0.7837, 0.5627, 0.1233], ["O", 0.9659, 0.739, 0.8909], ["O", 0.3439, 0.8997, 0.5081], ["Si", 0.9654, 0.4001, 0.8236], ["Si", 0.8055, 0.0731, 0.0104], ["Si", 0.6606, 0.0135, 0.8215], ["Ti", 0.0574, 0.6608, 0.8098], ["O", 0.6758, 0.2667, 0.2176], ["Si", 0.4495, 0.695, 0.0305], ["O", 0.7105, 0.3773, 0.5717], ["O", 0.6141, 0.723, 0.6759], ["O", 0.7572, 0.7023, 0.8162], ["O", 0.7019, 0.0185, 0.315], ["Ti", 0.0162, 0.1538, 0.1867], ["O", 0.0817, 0.2698, 0.4805], ["O", 0.9246, 0.0309, 0.255], ["Si", 0.3709, 0.1664, 0.9995], ["O", 0.0275, 0.5185, 0.8375], ["O", 0.5137, 0.8542, 0.3747], ["O", 0.6369, 0.3343, 0.9905], ["O", 0.8313, 0.4398, 0.1496], ["O", 0.7615, 0.99, 0.7373], ["O", 0.8508, 0.1833, 0.0798], ["O", 0.8408, 0.8487, 0.2717], ["Ti", 0.8136, 0.2949, 0.1812], ["O", 0.0985, 0.9619, 0.8739], ["O", 0.5338, 0.5727, 0.3599], ["O", 0.5328, 0.4475, 0.176], ["O", 0.0503, 0.2915, 0.1187], ["Si", 0.7465, 0.7002, 0.6749], ["O", 0.5034, 0.6591, 0.1514], ["O", 0.8789, 0.9948, 0.5525], ["O", 0.3356, 0.6288, 0.0105], ["O", 0.9273, 0.3891, 0.69], ["Ti", 0.2026, 0.8127, 0.2225], ["O", 0.2194, 0.6223, 0.1977], ["O", 0.0542, 0.7468, 0.2187], ["O", 0.1183, 0.1633, 0.2958], ["O", 0.7859, 0.5894, 0.6133], ["Si", 0.7759, 0.9346, 0.613], ["O", 0.7676, 0.9843, 0.1061], ["O", 0.8827, 0.649, 0.1072], ["Si", 0.0007, 0.9525, 0.5361], ["O", 0.2373, 0.8648, 0.0826], ["O", 0.6147, 0.8944, 0.8651], ["Ti", 0.0105, 0.3576, 0.381], ["O", 0.0575, 0.8913, 0.6443], ["O", 0.1491, 0.6627, 0.4626], ["O", 0.0047, 0.8434, 0.4503], ["O", 0.4356, 0.8276, 0.0352], ["O", 0.6969, 0.5916, 0.222], ["O", 0.0525, 0.314, 0.8756], ["Si", 0.8008, 0.9727, 0.2406], ["O", 0.9919, 0.8792, 0.0635], ["O", 0.068, 0.0539, 0.4869], ["O", 0.17, 0.7429, 0.7242], ["O", 0.5373, 0.2939, 0.7154], ["O", 0.1238, 0.6591, 0.9967], ["Ti", 0.7114, 0.4402, 0.9093], ["Ti", 0.2036, 0.5719, 0.3532], ["Ti", 0.1412, 0.3211, 0.0045], ["Ti", 0.5644, 0.3127, 0.1225], ["O", 0.425, 0.1926, 0.8764], ["O", 0.4187, 0.6957, 0.4983], ["Si", 0.136, 0.1552, 0.4341], ["Ti", 0.0878, 0.7423, 0.5821], ["O", 0.9123, 0.44, 0.4517], ["Si", 0.0212, 0.9854, 0.9797], ["O", 0.8508, 0.3967, 0.8937], ["Si", 0.5664, 0.5685, 0.2271], ["O", 0.3628, 0.0345, 0.0212], ["O", 0.5677, 0.0806, 0.7566], ["O", 0.0703, 0.0757, 0.0691], ["Si", 0.4796, 0.1778, 0.7524], ["O", 0.1978, 0.459, 0.0364], ["O", 0.3945, 0.1496, 0.6541], ["Si", 0.3983, 0.8098, 0.4268], ["O", 0.4909, 0.4963, 0.5658], ["O", 0.716, 0.5563, 0.0036], ["O", 0.9981, 0.6565, 0.6578], ["O", 0.2617, 0.1395, 0.4606], ["O", 0.314, 0.7809, 0.3212], ["O", 0.4829, 0.0658, 0.4584], ["O", 0.33, 0.5197, 0.4082], ["Ti", 0.8373, 0.452, 0.5849], ["O", 0.6462, 0.4822, 0.7771], ["O", 0.1318, 0.9268, 0.28], ["O", 0.1114, 0.4574, 0.3319], ["Ti", 0.1915, 0.908, 0.7633], ["Ti", 0.5886, 0.9783, 0.4148], ["Si", 0.4441, 0.5704, 0.461], ["O", 0.3046, 0.883, 0.8653], ["O", 0.4498, 0.2208, 0.0978], ["O", 0.8091, 0.8052, 0.6194], ["O", 0.9052, 0.0305, 0.9341], ["O", 0.2469, 0.0013, 0.669], ["O", 0.5257, 0.6666, 0.9221], ["Ti", 0.6166, 0.7478, 0.8316]]}, "run_times": ["r²SCAN and HSE06 on the channel in our DFT code, 2 runs (3 to 12 atoms): 22 to 28 s each on 16 vCPUs (AMD EPYC, Intel Xeon).", "melt, quench and vibrations of the glass with PET-MAD, 6 runs (108 atoms): 1,523 to 1,794 s each on 4 vCPUs (AMD EPYC).", "r²SCAN relaxation of the glass in our DFT code, 6 runs (108 atoms): 120 to 545 s each on 16 vCPUs (AMD EPYC, Intel Xeon).", "levels of the glass in our DFT code, once with HSE06 and twice with dielectric-dependent PBE0, 6 runs (108 atoms): 301 to 599 s each on 16 vCPUs (AMD EPYC, Intel Xeon).", "melt and quench of the film with PET-MAD, 16 runs (132 atoms): 2,053 to 3,005 s each on 4 vCPUs (AMD EPYC).", "relaxation of the sheet on the film with PET-MAD and D3, 16 runs (168 atoms): 246 to 609 s each on 4 vCPUs (AMD EPYC, Intel Xeon).", "r²SCAN+rVV10 relaxation of the stack in our DFT code, 16 runs (168 atoms): 70 to 184 s each on 16 vCPUs (AMD EPYC, Intel Xeon)."]}